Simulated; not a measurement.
{"formula": "MgRh2ZnGa2", "space_group": "P-3m1", "property": "plasma frequency and Fermi velocity", "method": {"name": "r²SCAN", "program": "The DFT code and BoltzTraP2 26.3.1", "known_error": "In our tests on 28 metals, its plasma frequencies missed the measured ones by 13% in the median and were mostly too high, most of all in the magnets Fe and FeSn, at 1.7 and 2.6 times the measured."}, "notes": ["BoltzTraP2 interpolated the bands from 238 irreducible k-points. The sums over the Fermi surface are at 300 K, without spin–orbit coupling. The plasma frequency is Drude's, unscreened. All electrons are taken to have one mean free path λ, which isn't calculated. Correlations that make electrons heavier are left out."], "structure": {"cell": {"a": 4.317, "c": 5.339}, "sites": [["Mg", "1a", 0, 0, 0], ["Rh", "2d", "1/3", "2/3", 0.3023], ["Zn", "1b", 0, 0, 0.5], ["Ga", "2d", "1/3", "2/3", 0.7895]], "relaxed_in": "r²SCAN", "starting_structure": "a calculated one from the Alexandria database"}, "values": {"plasma_frequency_eV": 6.32, "rms_fermi_velocity_1e5_m_per_s": 8.11, "resistivity_times_mean_free_path_1e-16_ohm_m2": 10.1, "lowest_plasma_frequency_eV": 5.78, "highest_plasma_frequency_eV": 6.58, "resistivity_times_mean_free_path_along_best_axis_1e-16_ohm_m2": 9.53, "resistivity_times_mean_free_path_along_worst_axis_1e-16_ohm_m2": 11.6}, "ground_state": {"method": "r²SCAN", "program": "dft", "energy_above_hull_meV_per_atom": 101, "magnetic_order": "none"}, "notes_on_the_results": {"notes": ["The plasma frequency is 6.58 eV in the ab plane and 5.78 along c, with a root mean square of 6.32. On their own k-mesh, these sums have 0.33 states per eV and atom at the Fermi level.", "The resistivity times λ is 9.53 × 10⁻¹⁶ Ω m² in the ab plane and 11.6 along c, with a harmonic mean of 10.1."]}, "run_times": {"this_property": ["r²SCAN single point with band energies, 3 runs (6 atoms, 486 k-points): from 6 s (bands at 101 k-points) to 9 s (bands at 320 k-points) on 4 vCPUs (AMD EPYC), summing to 23 s.", "BoltzTraP2, band interpolation and Boltzmann transport, 2 runs (6 atoms, 4 bands): 11 s (101 irreducible k-points) and 11 s (238 irreducible k-points) on 4 vCPUs (Intel Xeon).", "Together these used 3.0 vCPU-minutes."]}}